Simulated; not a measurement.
{"formula": "Na3Sr2MoO6", "space_group": "C2/m", "property": "magnetic ordering temperature, exchange couplings and magnons", "method": {"name": "r²SCAN+U (U = 2.7 eV on Mo) fit to collinear orders' energies, with a classical Monte Carlo", "program": "The DFT code and UppASD 6.0.2", "known_error": "On oxides and fluorides with a U it was mostly too low, and came within a quarter of the measured ordering temperature for 7 of 9 in our first test but only 1 of 11 in a second, where it gave 0.1 to 2 times the measured one, and it was far too high for a ferromagnetic iodide."}, "notes": ["These values belong to the calculated collinear order, which may well not be the real one, and another order would have others.", "The couplings are from the energies of collinear orders, with the relaxed crystal held. 10 runs were made, in cells of up to 24 atoms. The k-meshes have 30 to 32 points.", "They are fitted to E = −Σ J e·e over pairs of unit vectors, so a positive J favours parallel spins. There are 5 couplings, out to 7.6 Å, which take in those of longer bonds. They have as many terms as there are energies, so nothing tests the fit.", "The model leaves out anisotropy, which can hold a collinear order against a small gain.", "The Curie–Weiss temperature is much rougher than an ordering temperature, and can have the wrong sign where couplings compete.", "A coupling's neighbours are the number of such pairs that an atom of its first site has, on average.", "With the same couplings, quantum spins S would have mean-field and Curie–Weiss temperatures (S + 1)/S times as large as these classical ones.", "With a U the couplings and magnons may still be too strong. Classical spins order too low, which can hide that in the temperature.", "The remaining notes are on the crystal's structure and ground state.", "The gap in r²SCAN+U may be too narrow, but a U on Mo or W can also open a gap in a crystal that is really a metal.", "r²SCAN+U can choose the wrong magnetic order, or give one to a crystal that really has none.", "A U can give moments to a compound with one d electron that really has none, as it does the metal SrVO₃, and VO₂, whose ions really pair."], "caution": "Some of these results are doubtful; see the notes after them.", "values": {"neel_temperature_K": null, "mean_field_temperature_K": null, "curie_weiss_temperature_K": -6.3, "model_keeps_the_order": false, "magnon_bandwidth_meV": null, "mean_spins_with_what_they_induce_μB": {"Mo": 1.0}, "chief_couplings": [{"pair": "Mo–Mo", "distance_Å": 5.81, "neighbours": 2, "spins": "opposed", "J_meV": -0.67}, {"pair": "Mo–Mo", "distance_Å": 5.94, "neighbours": 2, "spins": "opposed", "J_meV": -0.37}, {"pair": "Mo–Mo", "distance_Å": 6.01, "neighbours": 4, "spins": "half opposed", "J_meV": 0.12}, {"pair": "Mo–Mo", "distance_Å": 6.79, "neighbours": 2, "spins": "parallel", "J_meV": -0.03}, {"pair": "Mo–Mo", "distance_Å": 7.64, "neighbours": 4, "spins": "half opposed", "J_meV": 0.01}]}, "structure": {"cell": {"a": 5.944, "b": 10.437, "c": 5.806, "beta": 109.41}, "sites": [["Na", "2a", 0, 0, 0], ["Na", "4g", 0, 0.3564, 0], ["Sr", "4h", 0, 0.168, 0.5], ["Mo", "2d", 0, 0.5, 0.5], ["O", "4i", 0.2815, 0, 0.7075], ["O", "8j", 0.2051, 0.3656, 0.7149]], "relaxed_in": "r²SCAN+U (U = 2.7 eV on Mo)", "starting_structure": "a calculated one from the Alexandria database"}, "ground_state": {"method": "r²SCAN+U", "program": "dft", "energy_above_hull_meV_per_atom": 43, "magnetic_order": "antiferromagnetic"}, "notes_on_the_results": {"notes": ["All of one atom's couplings add up to: Mo +2.01 meV. In such a sum each counts as positive where it favours this order. In the model, parallel spins lie 1.8 meV per spin above this order, with the structure held.", "Cooled in UppASD, the model ends in a spiral or canted state, 0.02 meV per spin below this order. That gain is 1.8% of the cooled state's energy. In that state the Mo–Mo pairs at 6.01 Å that are opposed in this order have a mean cosine of +0.20, and the Mo–Mo pairs at 6.01 Å that are parallel in this order have a mean cosine of +0.17.", "In a classical Monte Carlo (UppASD) the cooled state orders at 3.8 K, against 7.9 K in mean field. Since that state isn't the collinear order that was calculated, neither of its temperatures is given as a value."]}, "run_times": {"this_property": ["r²SCAN+U single point, 6 runs (24 atoms, 32 k-points, spin-polarised): 8 to 36 s each on 16 vCPUs (Intel Xeon), summing to 2.4 min.", "r²SCAN+U single point, 4 runs (24 atoms, 30 k-points, spin-polarised): 34 to 43 s each on 4 vCPUs (Intel Xeon), summing to 2.6 min.", "UppASD, classical Heisenberg Monte Carlo temperature scan with the model's ground state (2 spins and 14 couplings per cell, supercells of some thousands of spins): 31 s on 16 vCPUs (Intel Xeon).", "Together these used 57 vCPU-minutes."]}}